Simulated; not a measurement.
{"formula": "Li4Ba", "space_group": "P6_3/mmc", "property": "surface energy and work function", "of": {"face": "(1 0 -1 1)", "terminations": ["Li, with Li at 0.70 Å and Li at 1.40 Å beneath it as cut", "2 Li, with Ba at 0.29 Å beneath it as cut"]}, "method": {"name": "r²SCAN on a slab", "program": "dft", "known_error": "In our r²SCAN tests, work functions were 0.2 eV too low on average and up to 0.7 (37 faces of 16 crystals), and five elements' mean surface energies within 21% of measurement; compounds' are untested."}, "notes": ["The surface stress is rough: in our test on one face of a metal, it went from 0.8 to 1.9 N/m with the mesh and the thickness.", "The slab's two sides differ, so its energy and stress are their means, and any pair of numbers is in the order of the terminations.", "The slab is bare and stoichiometric. A learned potential (PET-OMat) chose its cut and starting positions, from which r²SCAN relaxed it, with its middle held. A reconstruction may have been missed, and no other thickness was tried."], "structure": {"cell": {"a": 10.892, "c": 8.993}, "sites": [["Li", "2a", 0, 0, 0], ["Li", "4f", "1/3", "2/3", 0.0858], ["Li", "6h", 0.9008, 0.8016, 0.25], ["Li", "12k", 0.163, 0.326, 0.0664], ["Ba", "6h", 0.5277, 0.0554, 0.25]], "relaxed_in": "r²SCAN", "starting_structure": "a measured one from the Crystallography Open Database", "slab": {"atoms": 60, "thickness_A": 13.0, "surface_cell": {"a": 10.89, "b": 14.12, "gamma": 67.3}}}, "values": {"mean_surface_energy_J_per_m2": 0.44, "work_function_eV": [2.74, 2.51], "mean_tensile_surface_stress_averaged_over_directions_N_per_m": 0.2, "outer_atoms_move_out_from_slab_middle_A": [{"Li": -0.15}, {"Li": 0.01}]}, "ground_state": {"method": "r²SCAN", "program": "dft", "energy_above_hull_meV_per_atom": 0, "magnetic_order": "none"}, "notes_on_the_results": {"notes": ["The cut breaks 16.9 Li–Li (2.93 to 3.30 Å), 15.5 Li–Ba (3.84 to 4.11 Å) and 4.9 Ba–Ba (4.54 to 4.62 Å) bonds per nm², for the two new faces together.", "Another cut of this face gives 0.41 J/m², as the mean of its two sides."]}, "run_times": {"this_property": ["The learned potential PET-OMat, first guess at the structure, which DFT may not use (30 atoms): 16 s on 4 vCPUs (AMD EPYC).", "The learned potential PET-OMat, screening and relaxations of candidate slabs, 4 runs: from 30 s (at most 112 atoms, 1 face) to 3.6 min (at most 200 atoms, 4 faces) on 16 vCPUs, summing to 7.8 min.", "r²SCAN relaxation in a fixed cell, 7 runs (60 atoms, cell with vacuum): from 31 s (16 k-points, 5 steps) to 64 s (16 k-points, 4 steps) on 16 vCPUs, summing to 5.8 min.", "r²SCAN single point, 10 runs: from 14 s (30 atoms, 200 k-points) to 52 s (60 atoms, 25 k-points, cell with vacuum) on 16 vCPUs, summing to 6.1 min.", "Together these used 5.3 vCPU-hours.", "These runs were for 7 cuts of its faces together."]}}